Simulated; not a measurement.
{"formula": "Ni9Cu2Zn", "space_group": "P4/mmm", "property": "optical response and colour of a metal", "method": {"name": "r²SCAN", "program": "dft", "known_error": "In our tests on 21 metals, its reflectance near 633 nm missed the measured one by 4 percentage points in the median, but by 19 to 28 in copper, TiN and AuAl₂, and in an earlier test by 38 in VN."}, "notes": ["The spectrum is that of independent particles, without local fields or spin–orbit coupling. The free electrons' damping isn't calculated, but taken as 0.1 eV. The transitions between bands are smeared by 0.1 eV, and their lifetimes, which would smooth peaks and dips, are left out.", "A reflectance is a flat surface's at normal incidence, and the colour is that of its mirror reflection in daylight. They and ε are means over polarisations. The film is free-standing and has that mean ε, and the sunlight is AM1.5G. The sphere is far smaller than the wavelength, and a value for a range is a mean over photon energy.", "These are the figures of the magnetic order that is given, and can change much with that order. The plasma energy and colour can be far off if the moments are false.", "The lowest plasmon is taken as the first energy at which ε₁ rises through zero with an ε₂ under 2, or under 5 if that zero is sharp. The strongest peak of energy loss can lie far higher. Over 8 eV ε₁ often grazes zero, so the plasmon can be many eV wide, and another zero could have counted. Its energy hasn't been tested against measurement.", "The remaining notes are on the crystal's structure and ground state.", "r²SCAN can give a metal moments that are too large, or that the real one lacks, and can choose the wrong order."], "structure": {"cell": {"a": 3.508, "c": 10.52}, "sites": [["Ni", "1a", 0, 0, 0], ["Ni", "2e", 0, 0.5, 0.5], ["Ni", "2g", 0, 0, 0.3343], ["Ni", "4i", 0, 0.5, 0.1691], ["Cu", "2h", 0.5, 0.5, 0.3345], ["Zn", "1c", 0.5, 0.5, 0]], "relaxed_in": "r²SCAN", "starting_structure": "a calculated one from the Alexandria database"}, "values": {"unscreened_plasma_energy_of_free_electrons_eV": 5.74, "least_unscreened_plasma_energy_over_polarisations_eV": 5.66, "polarisation_of_plasmon_and_onset": "none, as they are those of the mean ε", "lowest_plasmon_eV": 10.91, "interband_onset_eV": null, "reflectance_percent": {"450 nm": 59, "550 nm": 64, "633 nm": 67, "650 nm": 67}, "permittivity_at_633_nm": {"ε1": -11, "ε2": 17}, "interband_ε2": {"0.5 eV": 68, "0.75 eV": 63, "1 eV": 38, "1.25 eV": 28, "1.5 eV": 21, "2 eV": 16, "3 eV": 9.8, "5 eV": 7.4}, "plasmonic_quality_−ε1/ε2_at_633_nm": 0.67, "colour_CIELAB": {"L*": 84, "a*": 1, "b*": 5, "C*": 5}, "sunlight_absorbed_by_an_opaque_piece_percent": 29, "daylight_through_a_10_nm_film_percent": 27, "width_of_hyperbolic_range_eV": 0.0, "absorption_of_a_small_sphere_in_water_um2_per_um3": {"400 to 700 nm": 19, "700 to 1350 nm": 3.6}, "mean_interband_ε2_from_800_to_2500_nm": 43}, "ground_state": {"method": "r²SCAN", "program": "dft", "energy_above_hull_meV_per_atom": 44, "magnetic_order": "ferromagnetic"}, "notes_on_the_results": {"notes": ["The free electrons' plasma energy is 5.74 eV (5.8 across c and 5.7 along c). The mean ε₁ first rises through zero at 4.74 eV, but with an ε₂ of 5.6 that is too damped to count as a plasmon. The lowest zero that is sharp, or has little loss, is the plasmon at 10.91 eV.", "Up to 8 eV, the mean ε₂ of the transitions between bands has a local peak of 7.9 at 5.1 eV. It is already over 1 at 0.3 eV, the lowest energy that is looked at, so no onset is given. A clear window, in which it stays under 1 just above the plasmon, is looked for only where the plasmon lies under 5 eV.", "Between 0.5 and 5 eV, a small sphere of it in water absorbs with its most prominent peak at 4.38 eV, where its cross-section for each volume is 73 μm² per μm³ and ε is −1.5 + 5.6i. The sphere's plasmon needs ε₁ near −3.5 and a small ε₂."]}, "run_times": {"this_property": ["r²SCAN single point with independent-particle optics (12 atoms, 726 k-points, 363-point k-mesh for the optics, 199 bands, k·p interpolation between the k-points, spin-polarised): 93 s on 16 vCPUs (Intel Xeon)."]}}